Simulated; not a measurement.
{"formula": "KCuTiBr6", "space_group": "C2", "property": "band gap", "method": {"name": "HSE06, without phonons or spin–orbit coupling, but for the values that name the coupling", "program": "dft", "known_error": "In our tests on nine compounds of Cu with an early transition metal, HSE06 was usually too wide, by 0.3 eV on average, and in two such oxides of Ag it was within 0.25."}, "notes": ["Coordinates of k are in the reciprocal axes of the conventional cell.", "The remaining notes are on the crystal's structure and ground state.", "r²SCAN binds monovalent Cu in halides too weakly against divalent Cu and the metal, by 0.3 to 0.5 eV for each Cu atom in our tests against measurement. So it makes the real CuCl, CuBr and CuI unstable, and halides with less Cu too stable."], "values": {"band_gap_eV": 1.82, "gap_type": "indirect", "valence_top_at": "Γ", "conduction_bottom_at": "zone-boundary point k = (0.5, 0.5, 0)", "least_direct_gap_eV": 1.87, "least_direct_gap_at": "Γ", "band_gap_with_spin_orbit_eV": 1.81}, "structure": {"cell": {"a": 6.344, "b": 12.512, "c": 6.942, "beta": 97.52}, "sites": [["K", "2a", 0, 0, 0], ["Cu", "2b", 0, 0.4261, 0.5], ["Ti", "2b", 0, 0.6926, 0.5], ["Br", "4c", 0.1765, 0.5531, 0.3106], ["Br", "4c", 0.2013, 0.8358, 0.3227], ["Br", "4c", 0.2097, 0.209, 0.2308]], "relaxed_in": "r²SCAN+rVV10", "starting_structure": "a calculated one from the Alexandria database"}, "ground_state": {"method": "r²SCAN+rVV10", "program": "dft", "energy_above_hull_meV_per_atom": 55, "band_gap_eV": 0.84, "magnetic_order": "none"}, "notes_on_the_results": {"notes": ["The gap with spin–orbit coupling is HSE06's, less the 0.01 eV that the coupling takes from the gap in r²SCAN on this structure."]}, "run_times": {"this_property": ["HSE06 single point with band energies (9 atoms, 80 k-points, bands at 5 k-points): 45 s on 16 vCPUs (Intel Xeon).", "r²SCAN single point, 2 runs (9 atoms): 17 s (36 k-points) and 37 s (144 k-points) on 4 vCPUs (Intel Xeon).", "r²SCAN single point with band energies (9 atoms, 90 k-points, bands at 148 k-points): 14 s on 16 vCPUs (Intel Xeon).", "r²SCAN single point with band energies (9 atoms, 90 k-points, bands at 60 k-points): 54 s on 4 vCPUs (Intel Xeon).", "r²SCAN+SOC single point with band energies (9 atoms, 60 k-points, with a search for the band edges over many further k-points): 19 s on 16 vCPUs (AMD EPYC).", "Together these used 28 vCPU-minutes.", "Of these, the runs added for a study of the band edges with spin–orbit coupling (methods run: r²SCAN, r²SCAN+SOC) used 16 vCPU-minutes.", "A calculation may also rest on runs that weren't added for it."]}}